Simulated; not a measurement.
{"material": "amorphous SiO₂/largely crystalline HfO₂ with an oxide layer of 75% Ti and 25% Eu", "family": "dipole layers between amorphous silica and largely crystalline hafnia", "design": {"dopant": "Eu", "codopant": "Ti", "share": 75}, "added_cations_1e14_per_cm2": {"Eu": 1.81, "Ti": 5.44}, "method": "Learned potentials made this structure. NEP89 quenched the two films, and PET-MAD relaxed them, and then, with every mass set to 25 u, melted the middle of the stack at 5000 K, held it at 3200 K for 4.5 ps, cooled it to 1400 K in 9 ps and then to 100 K, and relaxed it. r²SCAN in VASP at 420 eV (PAW, Γ point, dipole correction) then relaxed it for up to 12 steps, towards 0.12 eV/Å. Atoms tagged 0 stayed where the potentials put them, and those tagged 2 moved as one body. A threshold shift is the vacuum step of a blank, which is the same stack with a layer of HfO₂, less this stack's. The learned potential is poor for open 4f shells, so it melted Y in place of Eu, and only the DFT relaxation tells the two apart. There Eu is trivalent, with its 4f electrons held in the core, so their levels are left out of the gap. Our DFT code has no PAW file of Eu, Gd or Yb with 4f in the core, so VASP calculated these cells. The undoped ones are our DFT code's.", "check_against_measurements": "This method missed its check: for six elements, differences between mean shifts were 0.32 V off, where 0.25 was allowed and predicting no change gives 0.44. That supports a large change's direction, and not its size. The other quantities are unchecked. No measured shift was compared for Eu. Measured with Ti alone, in other stacks: about +0.25 V for 1 nm of its oxide (Maeng et al., Applied Physics Letters 96, 082905, 2010).", "limits": "There is no silicon channel, gate metal or fixed charge, and the layer was put at the interface by hand. The potentials have no explicit long-range electrostatics. PET-MAD's energies favour large dipoles more than r²SCAN's do, so it probably exaggerates differences between layers. The slab's free faces can set its gap. The melt's height is fixed by an assumed volume for each oxide, which the added thickness mostly repeats.", "note": "This is one small glass. Its step scatters from glass to glass by 0.6 to 1.2 V, depending on the layer, so only the mean of many is a prediction. A state's shares are of its weight inside VASP's PAW spheres, and another division would give other shares.", "zero_of_the_shifts": "The blank only adds HfO₂ to HfO₂, which should shift nothing, yet its vacuum step lies 0.26 ± 0.05 V from that of the stack with no layer, for an unknown cause. So the zero of these shifts is unsure by about that much, and those from the blank were mostly more negative than the measured ones. This layer's mean shift is negative from the blank and positive from the stack with no layer, so the calculation doesn't show which way it moves a threshold.", "threshold_shift_of_all_cells_V": {"mean": -0.197, "standard_error": 0.057, "cells": 125, "mean_from_the_stack_with_no_layer": 0.061}, "r2SCAN": {"vacuum_step_hafnia_less_silica_eV": -1.688, "slab_gap_eV": 2.627, "highest_filled_state_shares": {"O": 0.89, "Si": 0.0, "Hf": 0.03, "Ti": 0.02, "Eu": 0.06}, "lowest_empty_state_shares": {"O": 0.11, "Si": 0.0, "Hf": 0.06, "Ti": 0.83, "Eu": 0.0}, "threshold_shift_V": 0.095, "largest_force_left_eV_per_angstrom": 0.264, "dopants": {"Eu": {"effective_coordination_number": 6.38, "oxygen_bond_angstrom": 2.358, "share_of_its_oxygens_on_Si": 0.29, "share_of_its_oxygens_on_Hf": 0.57}, "Ti": {"effective_coordination_number": 3.98, "oxygen_bond_angstrom": 1.864, "share_of_its_oxygens_on_Si": 0.21, "share_of_its_oxygens_on_Hf": 0.62}}, "Si_O_Si_bridges": 44, "oxygens_on_one_Si": 8, "O_O_bonds": 0}, "structure_from_the_learned_potentials": {"cell_angstrom": [10.5, 10.5, 29.0], "elements": "O O O Si O O Si O O Si Si Si O O Si Si O Si O Si O Si Si Si O O Si O Si O O O Si Si O O Si O O Si O O Si O O O O O O O O O O Si O Si Si O O Si O O O O O O O O Si O O O O O O O Hf Hf Hf Hf Hf Hf O Hf O Hf O O O O Hf O Hf O O O Hf O O Hf O O O O O O Hf Hf O O O O Hf Hf O O O O O O O O O O Hf O O O O O Hf Hf Hf Hf O Hf O Hf O O O O O Hf Ti O O O Ti Ti O O Ti O Eu O O O O O O O O Ti Eu Ti O", "tags": "10010000100000111011110111110010001010000100001011110011000110000111010121122221211111121222112222112211111121212121211121222121221122221212122111111111111111111111111", "positions_angstrom": [[8.285, 1.314, 10.956], [1.394, 6.51, 7.429], [8.62, 4.161, 5.171], [0.693, 6.472, 10.937], [8.257, 10.079, 8.711], [5.277, 7.773, 5.643], [3.845, 8.242, 6.211], [9.301, 0.424, 6.61], [4.915, 8.411, 10.055], [4.896, 7.31, 8.922], [1.675, 0.043, 8.797], [8.517, 4.153, 8.299], [9.757, 8.275, 7.343], [2.667, 0.768, 7.76], [7.949, 10.337, 10.305], [7.159, 2.516, 11.051], [5.804, 2.325, 11.962], [6.628, 7.547, 6.497], [4.463, 6.004, 9.779], [2.759, 0.393, 11.767], [4.083, 2.251, 9.95], [7.857, 8.103, 12.383], [4.367, 3.67, 6.214], [5.416, 9.311, 11.257], [3.729, 8.947, 14.286], [10.118, 5.377, 11.501], [8.54, 5.224, 11.185], [6.921, 2.8, 16.075], [2.022, 5.938, 6.046], [6.277, 7.185, 8.064], [8.561, 9.175, 11.301], [3.202, 4.806, 6.08], [3.911, 0.792, 6.749], [8.727, 9.536, 7.261], [6.552, 2.674, 9.521], [3.847, 7.892, 7.815], [8.465, 2.266, 16.186], [3.892, 2.138, 5.791], [4.679, 3.568, 7.803], [0.535, 7.675, 8.149], [0.061, 2.708, 6.34], [7.9, 3.817, 11.7], [7.195, 4.681, 5.842], [7.486, 8.92, 6.429], [1.434, 8.998, 8.393], [0.747, 5.16, 5.329], [8.455, 1.57, 17.74], [3.81, 9.864, 5.968], [0.059, 7.092, 9.572], [6.341, 10.383, 10.488], [6.282, 8.552, 12.385], [1.862, 10.232, 12.954], [7.202, 4.192, 7.38], [10.064, 4.243, 5.991], [7.857, 6.574, 11.788], [3.557, 5.77, 11.149], [5.148, 2.332, 8.732], [7.341, 6.294, 5.78], [0.371, 0.977, 8.596], [4.299, 2.758, 11.491], [2.079, 0.182, 10.34], [2.702, 7.331, 5.457], [9.688, 4.899, 7.442], [8.979, 2.593, 8.416], [5.714, 4.137, 5.364], [2.035, 5.623, 10.604], [4.079, 4.331, 11.716], [8.304, 5.072, 9.59], [9.943, 1.676, 7.464], [3.551, 6.887, 12.334], [5.21, 1.019, 7.745], [4.108, 10.006, 11.859], [9.971, 0.75, 23.829], [9.907, 9.452, 20.101], [1.268, 1.454, 17.902], [1.222, 3.144, 21.813], [2.974, 4.561, 22.294], [1.222, 1.898, 23.401], [8.228, 7.143, 23.404], [1.24, 8.201, 16.558], [6.474, 4.562, 22.293], [8.357, 2.889, 19.682], [5.051, 5.016, 15.684], [8.176, 8.082, 19.659], [4.841, 6.684, 17.974], [3.071, 0.181, 18.444], [1.165, 6.698, 18.121], [8.233, 8.392, 21.821], [8.036, 4.228, 18.252], [1.224, 5.671, 22.013], [9.975, 9.807, 22.307], [1.225, 8.393, 21.82], [1.194, 2.935, 19.665], [6.424, 6.964, 20.032], [9.978, 8.439, 23.783], [2.973, 8.441, 23.777], [8.223, 1.896, 23.399], [2.971, 3.193, 23.769], [2.982, 6.986, 19.776], [6.483, 5.507, 18.585], [9.972, 3.192, 23.774], [4.722, 0.423, 22.01], [9.786, 6.915, 19.812], [6.278, 7.642, 15.702], [8.237, 5.564, 15.574], [6.432, 9.551, 20.192], [4.707, 8.125, 19.72], [2.884, 5.576, 18.271], [4.725, 5.675, 22.006], [6.562, 1.671, 19.76], [6.471, 3.192, 23.765], [2.995, 4.304, 20.062], [2.971, 9.809, 22.303], [4.923, 2.968, 16.234], [2.978, 5.998, 23.822], [6.404, 4.229, 20.198], [8.225, 0.419, 22.014], [9.995, 4.147, 20.155], [2.971, 1.756, 19.802], [4.793, 1.534, 17.944], [2.973, 0.753, 23.825], [7.876, 6.877, 17.93], [1.221, 0.421, 22.016], [4.72, 3.149, 21.81], [6.473, 9.81, 22.302], [4.91, 9.563, 18.264], [6.475, 5.999, 23.821], [4.794, 4.139, 18.11], [8.229, 3.143, 21.812], [8.226, 5.672, 22.01], [9.956, 0.114, 18.325], [4.717, 2.856, 19.685], [4.722, 1.898, 23.395], [4.726, 7.145, 23.4], [9.974, 5.997, 23.826], [9.975, 4.558, 22.298], [1.396, 1.244, 15.07], [1.225, 7.144, 23.405], [8.802, 1.218, 15.016], [6.476, 8.441, 23.774], [3.16, 9.567, 20.164], [4.724, 8.397, 21.818], [6.471, 0.752, 23.823], [1.011, 7.889, 19.826], [4.762, 6.73, 15.973], [1.284, 9.315, 18.434], [1.193, 8.353, 14.545], [4.375, 1.332, 15.116], [2.409, 8.243, 13.16], [6.439, 0.16, 18.664], [8.536, 8.258, 13.857], [8.024, 9.667, 18.289], [3.11, 0.111, 14.884], [9.962, 7.284, 16.339], [9.779, 5.412, 17.568], [10.022, 1.658, 19.754], [3.128, 1.902, 12.237], [2.773, 9.914, 16.537], [1.034, 7.67, 11.954], [10.317, 9.855, 16.469], [1.289, 4.159, 18.05], [2.837, 3.311, 16.178], [2.896, 6.83, 16.367], [8.154, 7.22, 15.649], [10.165, 10.227, 14.377], [1.237, 2.551, 16.335], [9.872, 3.238, 16.305]]}, "structure_after_r2SCAN": {"cell_angstrom": [10.5, 10.5, 29.0], "elements": "O O O Si O O Si O O Si Si Si O O Si Si O Si O Si O Si Si Si O O Si O Si O O O Si Si O O Si O O Si O O Si O O O O O O O O O O Si O Si Si O O Si O O O O O O O O Si O O O O O O O Hf Hf Hf Hf Hf Hf O Hf O Hf O O O O Hf O Hf O O O Hf O O Hf O O O O O O Hf Hf O O O O Hf Hf O O O O O O O O O O Hf O O O O O Hf Hf Hf Hf O Hf O Hf O O O O O Hf Ti O O O Ti Ti O O Ti O Eu O O O O O O O O Ti Eu Ti O", "tags": "10010000100000111011110111110010001010000100001011110011000110000111010121122221211111121222112222112211111121212121211121222121221122221212122111111111111111111111111", "positions_angstrom": [[8.246, 1.26, 10.974], [1.394, 6.51, 7.429], [8.62, 4.161, 5.171], [0.648, 6.412, 10.853], [8.257, 10.079, 8.711], [5.277, 7.773, 5.643], [3.845, 8.242, 6.211], [9.301, 0.424, 6.61], [4.87, 8.33, 10.122], [4.896, 7.31, 8.922], [1.675, 0.043, 8.797], [8.517, 4.153, 8.299], [9.757, 8.275, 7.343], [2.667, 0.768, 7.76], [7.932, 10.291, 10.302], [7.125, 2.468, 11.068], [5.765, 2.233, 11.966], [6.628, 7.547, 6.497], [4.391, 5.957, 9.667], [2.7, 0.321, 11.782], [4.072, 2.147, 9.925], [7.75, 8.002, 12.344], [4.367, 3.67, 6.214], [5.382, 9.31, 11.253], [3.718, 8.791, 14.031], [10.027, 5.444, 11.555], [8.467, 5.189, 11.19], [6.861, 2.241, 16.092], [2.022, 5.938, 6.046], [6.277, 7.185, 8.064], [8.518, 9.112, 11.328], [3.202, 4.806, 6.08], [3.911, 0.792, 6.749], [8.727, 9.536, 7.261], [6.537, 2.675, 9.54], [3.847, 7.892, 7.815], [8.394, 1.659, 16.108], [3.892, 2.138, 5.791], [4.679, 3.568, 7.803], [0.535, 7.675, 8.149], [0.061, 2.708, 6.34], [7.869, 3.768, 11.716], [7.195, 4.681, 5.842], [7.486, 8.92, 6.429], [1.434, 8.998, 8.393], [0.747, 5.16, 5.329], [8.48, 0.885, 17.601], [3.81, 9.864, 5.968], [-0.011, 7.015, 9.506], [6.324, 10.312, 10.425], [6.225, 8.562, 12.405], [1.83, 10.062, 12.925], [7.202, 4.192, 7.38], [10.064, 4.243, 5.991], [7.666, 6.51, 11.696], [3.497, 5.609, 10.998], [5.148, 2.332, 8.732], [7.341, 6.294, 5.78], [0.371, 0.977, 8.596], [4.254, 2.635, 11.47], [2.026, 0.144, 10.352], [2.702, 7.331, 5.457], [9.688, 4.899, 7.442], [8.979, 2.593, 8.416], [5.714, 4.137, 5.364], [1.942, 5.472, 10.536], [4.054, 4.215, 11.599], [8.294, 5.036, 9.598], [9.943, 1.676, 7.464], [3.523, 6.672, 12.226], [5.21, 1.019, 7.745], [4.115, 10.076, 11.807], [9.848, -0.301, 23.69], [9.784, 8.506, 19.947], [1.158, 0.733, 17.827], [1.099, 2.092, 21.674], [2.851, 3.509, 22.155], [1.098, 0.847, 23.262], [8.104, 6.091, 23.265], [1.232, 7.616, 16.312], [6.351, 3.51, 22.154], [8.244, 2.023, 19.54], [4.962, 4.334, 15.497], [8.117, 7.208, 19.499], [4.645, 5.806, 17.844], [2.957, -0.683, 18.349], [1.392, 5.944, 17.735], [8.11, 7.341, 21.682], [8.018, 3.505, 18.222], [1.1, 4.62, 21.875], [9.851, 8.756, 22.168], [1.102, 7.341, 21.682], [1.025, 1.961, 19.61], [6.319, 6.016, 19.913], [9.854, 7.388, 23.644], [2.85, 7.39, 23.638], [8.1, 0.844, 23.26], [2.848, 2.142, 23.63], [2.864, 5.936, 19.739], [6.398, 4.64, 18.489], [9.849, 2.14, 23.635], [4.599, -0.629, 21.871], [9.796, 6.044, 19.459], [6.196, 7.074, 15.596], [8.228, 5.086, 15.292], [6.318, 8.544, 20.047], [4.536, 7.118, 19.6], [2.767, 4.437, 18.208], [4.602, 4.624, 21.867], [6.478, 0.709, 19.612], [6.348, 2.141, 23.626], [2.901, 3.278, 19.929], [2.848, 8.758, 22.164], [4.891, 2.459, 16.123], [2.855, 4.947, 23.683], [6.318, 3.231, 20.062], [8.102, -0.632, 21.876], [9.855, 3.162, 20.117], [2.862, 0.776, 19.752], [4.649, 0.622, 17.875], [2.85, -0.299, 23.686], [7.706, 6.109, 17.781], [1.098, -0.631, 21.877], [4.597, 2.098, 21.671], [6.349, 8.759, 22.163], [4.704, 8.617, 18.186], [6.352, 4.948, 23.682], [4.764, 3.291, 18.071], [8.106, 2.092, 21.674], [8.102, 4.621, 21.871], [9.831, -0.708, 18.161], [4.637, 1.877, 19.563], [4.598, 0.847, 23.256], [4.603, 6.094, 23.261], [9.85, 4.946, 23.687], [9.851, 3.507, 22.159], [1.324, 0.882, 15.058], [1.102, 6.092, 23.266], [8.656, 0.703, 14.868], [6.353, 7.39, 23.635], [2.928, 8.501, 20.021], [4.601, 7.346, 21.679], [6.347, -0.299, 23.684], [1.055, 7.016, 19.588], [4.702, 6.095, 15.893], [1.155, 8.544, 18.254], [1.111, 7.93, 14.347], [4.226, 1.013, 14.963], [2.411, 7.939, 13.043], [6.255, -0.797, 18.557], [8.461, 7.975, 13.802], [7.911, 8.863, 18.136], [2.975, -0.244, 14.796], [9.875, 6.809, 16.29], [9.702, 4.807, 17.362], [9.882, 0.707, 19.673], [3.044, 1.846, 12.226], [2.643, 9.379, 16.39], [1.066, 7.691, 11.734], [10.278, 9.323, 16.269], [0.997, 3.378, 18.155], [2.751, 2.977, 16.489], [2.99, 6.612, 15.728], [8.076, 6.739, 15.512], [10.095, 9.784, 14.124], [1.124, 2.021, 16.423], [9.787, 2.646, 16.211]]}, "run_times": ["melt and quench of 2 cells with the learned potential PET-MAD, 64 runs (167 atoms): 2,162 to 5,588 s each on 4 vCPUs (AMD EPYC, Intel Xeon).", "r²SCAN relaxation in VASP, 128 runs (167 atoms): 905 to 18,581 s each on 16 vCPUs (AMD EPYC, Intel Xeon).", "HSE06 single point in VASP, 4 runs (167 atoms): 1,545 to 2,309 s each on 16 vCPUs (AMD EPYC)."]}